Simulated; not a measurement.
{"formula": "Sr(NO3)2", "space_group": "Pa-3", "property": "the electronic and static permittivities, Born charges and optical vibrations at Γ", "method": {"name": "the dielectric response, starting from the crystal as relaxed in PBE+D3", "program": "our DFT code", "run_in": "PBE+D3", "as_run": ["Our DFT code calculated the response to a field and the vibrations at Γ by perturbation theory in PBE+D3, for the relaxed crystal."], "by_quantity": ["birefringence: PBE+D3, of the electrons alone, at long wavelengths; in size", "refractive index: PBE+D3, of the electrons alone, at long wavelengths"], "in_general": "Perturbation theory gives the electronic permittivity and, except in most magnets, the Born charges. Where it can't take the ground state's functional, another stands in. Harmonic vibrations give the ions' part. Against measurements, r²SCAN's electronic permittivity was typically 5% off (HSE06's 2%), at worst 31% high or 66% low, and the top frequency 3%. Across 120 crystals, r²SCAN's static permittivity was typically 4% off below 20, and 21% above. Our DFT code gives the electrons' response and force constants. A repeat uses VASP. Our own scripts take slopes where runs give only forces or Berry phases, impose symmetry and sum rules, find the modes, and apply Gonze and Lee's formulas."}, "notes": ["Our DFT code calculated the response to a field and the vibrations at Γ by perturbation theory in PBE+D3, for the relaxed crystal."], "structure": {"cell": {"a": 7.827}, "sites": [["Sr", "4a", 0, 0, 0], ["N", "8c", 0.3433, 0.3433, 0.3433], ["O", "24d", 0.0254, 0.7282, 0.783]], "relaxed_in": "PBE+D3", "starting_structure": "a measured one from the Crystallography Open Database"}, "values": {"electronic_permittivity": 2.55, "static_permittivity": 6.4, "refractive_index": 1.597, "birefringence": 0, "lowest_optical_vibration_at_Γ_in_cm⁻¹": 56, "highest_vibration_at_Γ_without_the_longitudinal_shift_in_cm⁻¹": 1409, "highest_vibration_at_Γ_with_the_longitudinal_shift_in_cm⁻¹": 1427}, "notes_on_the_results": {"notes": ["Electronic permittivity ε∞, with the ions held: 2.55. Well below the gap and above the vibrations, the mean gives a refractive index of 1.597.", "Born charges in e, as means over directions: Sr +2.52 (principal values +2.12, +2.71 and +2.71), N +1.87 (principal values +0.18, +2.72 and +2.72), O −1.04 (principal values −1.83, −0.97 and −0.33).", "Static permittivity, with the ions free and the cell held: 6.36. Of the 3.80 that the ions add to the mean, 1.37 comes from the vibration at 150 cm⁻¹ (kinetic energy 53% O, 33% Sr and 13% N), 0.92 from that at 105 cm⁻¹ (50% Sr and 46% O) and 0.51 from that at 107 cm⁻¹ (59% O and 34% Sr). The lowest vibration that adds 0.1 or more is at 56 cm⁻¹ (51% O and 39% Sr), and adds 0.20. The polar vibrations' mean frequency, weighted by what each adds and taken over inverse squares, is 115 cm⁻¹.", "Optical vibrations at Γ, without the longitudinal shift, run from 56 to 1409 cm⁻¹, and number 105. The lowest one's kinetic energy is 51% O and 39% Sr, and the highest one's 71% N and 29% O. With the field that a long polar wave brings, the highest frequency in any direction is 1427 cm⁻¹."]}, "run_times": {"this_calculation": ["Our DFT code, PBE+D3 DFPT Γ-point phonons, permittivity and Born charges with their ground state (36 atoms, 3×3×3 k-mesh): 96 s on 16 vCPUs (AMD EPYC)."]}}